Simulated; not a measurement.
{"subject": "A step of wet etching: the Si–Ge bond of SiH₂(OH)–Ge(GeH₃)₃, attacked in water by H₂O₂, as an oxidant, with 3 further water molecules", "context": "The cluster is a free molecule that stands for one site of SiGe, with no lattice to hold it. The etchant is met in peroxide baths. Clusters and etchants are crossed systematically, so this needn't be a workable etch, and one step's rate isn't a film's etch rate.", "cluster_smiles": "O[SiH2:1][Ge:2]([GeH3])([GeH3])[GeH3]", "etchant_smiles": "[OH:3][OH:4]", "numbered_atoms": "1 is the centre, 2 leaves it, and 3 or an atom like it attacks, and parts from 4. Protons on N, O, S and halogens are free to move, so the names are of the starting forms.", "total_charge": 0, "method": {"search": "A learned potential (OrbMol-v2), with a correction for the solvent that we fitted to DFT, searched at random for the complexes, intermediates and saddles, with protons passing directly or by way of the other molecules. It kept only paths on which the named etchant breaks the named bond, though a water may bind the centre too, and which leave the cluster's other bonds whole. So an attack by another of the molecules, on another bond or on a capping group may be faster. Most of that search ran on a quicker network that we taught to copy the potential, which then refined the lowest. All structures are closed shells, so no path by way of radicals, or of the solid's own electrons and holes, was searched.", "structures_and_vibrations": "B3LYP-D4 in PySCF, in a C-PCM continuum of water with SMD's radii (but at least 2 Å for metals), then converged the lowest candidates, followed each saddle downhill to both its ends by relaxations in short steps, and gave the vibrations, by differences of its forces. Its basis is def2-SVP on H to F, and def2-TZVP on heavier atoms without the main groups' f functions, with diffuse functions on N, chalcogens and halogens. Every structure, vibration and energy here is from DFT or beyond. ", "energies": "Final energies are single points by PySCF, in the def2-TZVPD basis with density fitting, in SMD's continuum of water at 25 °C, with SMD18's radii for Br and I and at least 2 Å for each metal. Elements past Kr have def2's scalar-relativistic core potentials, and there is no other relativity, no spin–orbit coupling and no counterpoise correction. The second continuum is C-PCM, with 1.2 times the van der Waals radii (1.32 Å for H, and at least 2.4 Å for metals) and no surface tensions. The values in a vacuum are on the same structures. There most ions with two or more negative charges don't bind their last electrons, which only the basis holds in.", "charges_and_bond_orders": "Charges, Wiberg's bond orders (both in intrinsic atomic orbitals) and frontier levels are ωB97M-V's in SMD. Atoms are numbered by their lines in that point's own structure, and angles are in degrees.", "free_energies": "A free energy adds to each method's energy the zero-point and thermal terms of a rigid rotor and harmonic oscillator, with Grimme's free-rotor entropy for soft modes, at 1 mol/L. Each state is the lowest arrangement that was found for it, with no symmetry number or entropy of conformers, so values are for one bond. Changes of conformer and of hydrogen bonds, the moves of protons away from an intermediate's centre or within the reactants' and products' complexes, and a metal's uptake of water are all taken to be fast.", "barriers_and_rates": "The barrier is the largest rise in free energy along the path, from the separate reactants, their complex, or any intermediate that is reached before that rise's top. B3LYP-D4, with estimated thermal terms, judges which minima off the path are so reached. But where such a minimum seemed deep enough to raise the barrier, and its way in lay within about 30 kJ/mol of that top, ωB97M-V at 25 °C settles it for all methods. Every method's barrier is along the path that is lowest by ωB97M-V, which needn't be its own lowest. Rates are Eyring's, with no tunnelling or recrossing. The continuum is that of pure water at 25 °C at every temperature, which is a rough stand-in for a hot or concentrated bath, and its own entropy is counted in the energy. Bringing molecules together costs a gas's entropy here, so a barrier from the separate reactants probably grows too fast with temperature, by roughly 15 kJ/mol in 100 K, and these rates give no reliable activation energy."}, "known_errors": "These calculations missed their check against measurements, in every method. On 31 measured rates of molecules in water, ωB97M-V's barriers are 13 kJ/mol (17%) off on average, which is over a hundredfold in rate. It orders 49 of 53 clearly different pairs of molecules' rates rightly, but its differences are about as far off as the measured ones are large. Against 19 etch rates of Si, Ge and their compounds, each taken as one site's barrier, it's 27 kJ/mol (30%) off, and orders only 16 of 21 clear pairs rightly, so it doesn't predict selectivities. Its 22 activation energies are 30 kJ/mol (51%) too low on average. No molecule tested an oxidation, fluoride's attack on Si, or any bond of Si or Ge but Si–O, and nothing tested HfO₂, ZrO₂, a low-k film or any III–V compound but AlN. For bonds of Ge, ωB97M-V rightly makes SiGe slower than Si in TMAH, but with a barrier 40 kJ/mol (46%) too high. That of Ge in H₂O₂ is 57 (83%) too high, which wrongly makes it slower than Si there, though it really etches far faster. In our oxidations by peroxides, ωB97M-V is on average 14 kJ/mol (about 12% of the barrier) above CCSD(T) at 100 highest saddles whose O–O is over 1.7 Å, by up to 49, but on average level with it at 292 shorter ones. So a barrier with a long O–O is probably too high, and its choice between two mechanisms with unlike O–O lengths is unreliable. The products' complex is the lowest oxidised form that was found, which may lie further steps beyond the last saddle. In our own tests, three new searches in place of the one, with an earlier and less thorough way of following them up, moved 102 barriers by 4 kJ/mol (6%) on average, 13 of them by over 10, and by at most 26. Converging and vibrating the structures again in a triple-zeta basis on every atom moved 21 smaller cases' barriers by 1.2 kJ/mol (1.4%) on average, and by at most 4. The forces leave out the grid's response. Adding it, on a finer grid, moved 34 structures' free energies by 0.3 kJ/mol on average (0.4% of a typical barrier), and by at most 3.", "separate_reactants": {"about": "The zero of every level is the cluster alone at 1 mol/L, and the etchant together with its waters at 1 mol/L, each in the continuum.", "cluster": {"centre": "Si2", "centre's_charge": 0.93, "centre's_neighbours": [{"atoms": "Si2–Ge3", "group": "Ge(Ge)(Ge)(Ge), which leaves", "length_ang": 2.387, "bond_order": 0.94, "charge": -0.2}, {"atoms": "Si2–O1", "group": "OH", "length_ang": 1.671, "bond_order": 0.75, "charge": -0.91, "hydrogen_bonds_accepted": 0, "angle_from_the_leaving_atom": 111}, {"atoms": "Si2–H8", "group": "H", "length_ang": 1.483, "bond_order": 0.93, "charge": -0.15, "angle_from_the_leaving_atom": 112}, {"atoms": "Si2–H9", "group": "H", "length_ang": 1.49, "bond_order": 0.9, "charge": -0.18, "angle_from_the_leaving_atom": 110}], "highest_filled_eV": -9.158, "lowest_empty_eV": 0.782, "imaginary_modes_counted_as_real_per_cm": ["22i"]}, "etchant_with_its_waters": {"molecules": "H₂O₂ + 3 H₂O", "highest_filled_eV": -10.452}}, "mechanism": "oxidation in several steps", "lowest_path_found": [{"point": "the reactants' complex", "molecules": "Ge₄SiH₁₂O + H₂O₂ + 3 H₂O", "free_energy_at_25_C_kJ_per_mol": {"ωB97M-V": 23.7, "PBE0-D3(BJ)": 19.1, "r²SCAN-D4": 20.0, "LC-ωPBE-D3(BJ)": 23.5, "ωB97M-V in C-PCM": 36.8}, "energy_without_thermal_terms_by_ωB97M-V_kJ_per_mol": -41.6, "centre": "Si2", "centre's_charge": 0.92, "centre's_neighbours": [{"atoms": "Si2–Ge3", "group": "Ge(Ge)(Ge)(Ge), which leaves", "length_ang": 2.391, "bond_order": 0.94, "charge": -0.2}, {"atoms": "Si2–O1", "group": "OH", "length_ang": 1.662, "bond_order": 0.76, "charge": -0.89, "hydrogen_bonds_accepted": 1, "angle_from_the_leaving_atom": 115}, {"atoms": "Si2–H13", "group": "H", "length_ang": 1.49, "bond_order": 0.9, "charge": -0.17, "angle_from_the_leaving_atom": 107}, {"atoms": "Si2–H14", "group": "H", "length_ang": 1.484, "bond_order": 0.93, "charge": -0.15, "angle_from_the_leaving_atom": 110}]}, {"point": "saddle 1", "what": "Between the two ends of its descents, Si2–O8 forms, H25 moves from O8 to O11 and H31 moves from O11 to O9.", "unstable_mode_per_cm": "564i", "that_mode_mostly_changes": ["O11–H31", "O9–H31"], "free_energy_at_25_C_kJ_per_mol": {"ωB97M-V": 75.2, "PBE0-D3(BJ)": 70.4, "r²SCAN-D4": 57.3, "LC-ωPBE-D3(BJ)": 75.4, "ωB97M-V in C-PCM": 90.5}, "energy_without_thermal_terms_by_ωB97M-V_kJ_per_mol": 11.5, "note": "By ωB97M-V, with the thermal terms, it lies under a neighbouring minimum, and so is no barrier from that side.", "centre": "Si2", "centre's_charge": 0.94, "centre's_neighbours": [{"atoms": "Si2–Ge3", "group": "Ge(Ge)(Ge)(Ge), which leaves", "length_ang": 2.444, "bond_order": 0.84, "charge": -0.2}, {"atoms": "Si2–O1", "group": "OH", "length_ang": 1.784, "bond_order": 0.54, "charge": -0.91, "hydrogen_bonds_accepted": 1, "angle_from_the_leaving_atom": 94}, {"atoms": "Si2–O8", "group": "O(O)", "length_ang": 1.905, "bond_order": 0.42, "charge": -0.53, "hydrogen_bonds_accepted": 1, "angle_from_the_leaving_atom": 82}, {"atoms": "Si2–H13", "group": "H", "length_ang": 1.488, "bond_order": 0.89, "charge": -0.2, "angle_from_the_leaving_atom": 130}, {"atoms": "Si2–H14", "group": "H", "length_ang": 1.489, "bond_order": 0.89, "charge": -0.19, "angle_from_the_leaving_atom": 113}], "other_changing_bonds": [{"atoms": "O8–H25", "length_ang": 1.556, "bond_order": 0.18}, {"atoms": "O9–H31", "length_ang": 1.2, "bond_order": 0.43}, {"atoms": "O11–H25", "length_ang": 1.027, "bond_order": 0.66}, {"atoms": "O11–H31", "length_ang": 1.221, "bond_order": 0.41}]}, {"point": "intermediate 1", "what": "an adduct", "molecules": "Ge₄SiH₁₃O₃⁻ + H₃O⁺ + 2 H₂O", "free_energy_at_25_C_kJ_per_mol": {"ωB97M-V": 79.5, "PBE0-D3(BJ)": 75.9, "r²SCAN-D4": 63.7, "LC-ωPBE-D3(BJ)": 81.1, "ωB97M-V in C-PCM": 97.4}, "energy_without_thermal_terms_by_ωB97M-V_kJ_per_mol": 8.5, "centre": "Si2", "centre's_charge": 0.95, "centre's_neighbours": [{"atoms": "Si2–Ge3", "group": "Ge(Ge)(Ge)(Ge), which leaves", "length_ang": 2.446, "bond_order": 0.83, "charge": -0.2}, {"atoms": "Si2–O1", "group": "OH", "length_ang": 1.795, "bond_order": 0.52, "charge": -0.9, "hydrogen_bonds_accepted": 1, "angle_from_the_leaving_atom": 94}, {"atoms": "Si2–O8", "group": "O(O)", "length_ang": 1.879, "bond_order": 0.44, "charge": -0.55, "hydrogen_bonds_accepted": 1, "angle_from_the_leaving_atom": 82}, {"atoms": "Si2–H13", "group": "H", "length_ang": 1.489, "bond_order": 0.89, "charge": -0.2, "angle_from_the_leaving_atom": 130}, {"atoms": "Si2–H14", "group": "H", "length_ang": 1.491, "bond_order": 0.89, "charge": -0.19, "angle_from_the_leaving_atom": 113}]}, {"point": "saddle 2", "what": "Between the two ends of its descents, H29 moves from O10 to O1 and H31 moves from O11 to O10.", "unstable_mode_per_cm": "525i", "that_mode_mostly_changes": ["O10–H31", "O11–H31"], "free_energy_at_25_C_kJ_per_mol": {"ωB97M-V": 72.9, "PBE0-D3(BJ)": 68.1, "r²SCAN-D4": 55.3, "LC-ωPBE-D3(BJ)": 73.1, "ωB97M-V in C-PCM": 90.2}, "energy_without_thermal_terms_by_ωB97M-V_kJ_per_mol": 8.6, "note": "By ωB97M-V, with the thermal terms, it lies under a neighbouring minimum, and so is no barrier from that side.", "centre": "Si2", "centre's_charge": 0.94, "centre's_neighbours": [{"atoms": "Si2–Ge3", "group": "Ge(Ge)(Ge)(Ge), which leaves", "length_ang": 2.444, "bond_order": 0.84, "charge": -0.2}, {"atoms": "Si2–O1", "group": "OH", "length_ang": 1.81, "bond_order": 0.51, "charge": -0.88, "hydrogen_bonds_accepted": 1, "angle_from_the_leaving_atom": 94}, {"atoms": "Si2–O8", "group": "O(O)", "length_ang": 1.868, "bond_order": 0.45, "charge": -0.55, "hydrogen_bonds_accepted": 1, "angle_from_the_leaving_atom": 82}, {"atoms": "Si2–H13", "group": "H", "length_ang": 1.49, "bond_order": 0.9, "charge": -0.19, "angle_from_the_leaving_atom": 114}, {"atoms": "Si2–H14", "group": "H", "length_ang": 1.488, "bond_order": 0.89, "charge": -0.2, "angle_from_the_leaving_atom": 129}], "other_changing_bonds": [{"atoms": "O1–H29", "length_ang": 1.548, "bond_order": 0.19}, {"atoms": "O10–H29", "length_ang": 1.028, "bond_order": 0.65}, {"atoms": "O10–H31", "length_ang": 1.252, "bond_order": 0.38}, {"atoms": "O11–H31", "length_ang": 1.173, "bond_order": 0.45}]}, {"point": "intermediate 2", "what": "an adduct", "molecules": "Ge₄SiH₁₄O₃ + 3 H₂O", "free_energy_at_25_C_kJ_per_mol": {"ωB97M-V": 37.8, "PBE0-D3(BJ)": 42.6, "r²SCAN-D4": 38.6, "LC-ωPBE-D3(BJ)": 42.1, "ωB97M-V in C-PCM": 44.2}, "energy_without_thermal_terms_by_ωB97M-V_kJ_per_mol": -27.4, "centre": "Si2", "centre's_charge": 0.86, "centre's_neighbours": [{"atoms": "Si2–Ge3", "group": "Ge(Ge)(Ge)(Ge), which leaves", "length_ang": 2.398, "bond_order": 0.94, "charge": -0.17}, {"atoms": "Si2–O1", "group": "OH₂", "length_ang": 2.337, "bond_order": 0.2, "charge": -0.74, "hydrogen_bonds_accepted": 0, "angle_from_the_leaving_atom": 87}, {"atoms": "Si2–O8", "group": "O(O)", "length_ang": 1.759, "bond_order": 0.57, "charge": -0.54, "hydrogen_bonds_accepted": 1, "angle_from_the_leaving_atom": 93}, {"atoms": "Si2–H13", "group": "H", "length_ang": 1.474, "bond_order": 0.92, "charge": -0.16, "angle_from_the_leaving_atom": 123}, {"atoms": "Si2–H14", "group": "H", "length_ang": 1.479, "bond_order": 0.92, "charge": -0.15, "angle_from_the_leaving_atom": 116}]}, {"point": "saddle 3", "what": "Between the two ends of its descents, Ge3–O8 forms, Si2–Ge3 breaks, O7–O8 breaks and H12 moves from O1 to O7.", "unstable_mode_per_cm": "414i", "that_mode_mostly_changes": ["O7–O8", "Ge3–O8"], "free_energy_at_25_C_kJ_per_mol": {"ωB97M-V": 86.9, "PBE0-D3(BJ)": 71.8, "r²SCAN-D4": 42.1, "LC-ωPBE-D3(BJ)": 105.5, "ωB97M-V in C-PCM": 85.2}, "energy_without_thermal_terms_by_ωB97M-V_kJ_per_mol": 24.7, "centre": "Si2", "centre's_charge": 1.03, "centre's_neighbours": [{"atoms": "Si2–Ge3", "group": "Ge(Ge)(Ge)(Ge), which leaves", "length_ang": 2.522, "bond_order": 0.67, "charge": -0.17}, {"atoms": "Si2–O1", "group": "OH₂", "length_ang": 1.882, "bond_order": 0.42, "charge": -0.72, "hydrogen_bonds_accepted": 0, "angle_from_the_leaving_atom": 164}, {"atoms": "Si2–O8", "group": "O(O)", "length_ang": 1.714, "bond_order": 0.65, "charge": -0.55, "hydrogen_bonds_accepted": 1, "angle_from_the_leaving_atom": 76}, {"atoms": "Si2–H13", "group": "H", "length_ang": 1.479, "bond_order": 0.89, "charge": -0.18, "angle_from_the_leaving_atom": 100}, {"atoms": "Si2–H14", "group": "H", "length_ang": 1.487, "bond_order": 0.86, "charge": -0.2, "angle_from_the_leaving_atom": 92}], "other_changing_bonds": [{"atoms": "Ge3–O8", "length_ang": 2.698, "bond_order": 0.12}, {"atoms": "O7–O8", "length_ang": 1.621, "bond_order": 0.83}]}, {"point": "the products' complex", "molecules": "Ge₄SiH₁₂O₂ + 4 H₂O", "free_energy_at_25_C_kJ_per_mol": {"ωB97M-V": -423.2, "PBE0-D3(BJ)": -406.0, "r²SCAN-D4": -418.6, "LC-ωPBE-D3(BJ)": -415.2, "ωB97M-V in C-PCM": -414.1}, "energy_without_thermal_terms_by_ωB97M-V_kJ_per_mol": -490.4, "centre": "Si2", "centre's_charge": 1.36, "centre's_neighbours": [{"atoms": "Si2–Ge3", "group": "Ge(Ge)(Ge)(Ge)(O), which leaves", "length_ang": 3.205, "bond_order": 0, "charge": 0.43}, {"atoms": "Si2–O1", "group": "OH", "length_ang": 1.648, "bond_order": 0.77, "charge": -0.91, "hydrogen_bonds_accepted": 1}, {"atoms": "Si2–O8", "group": "O(Ge)", "length_ang": 1.64, "bond_order": 0.76, "charge": -0.96, "hydrogen_bonds_accepted": 1}, {"atoms": "Si2–H13", "group": "H", "length_ang": 1.483, "bond_order": 0.86, "charge": -0.21}, {"atoms": "Si2–H14", "group": "H", "length_ang": 1.479, "bond_order": 0.88, "charge": -0.2}]}], "barrier": {"at_25_C_kJ_per_mol": {"ωB97M-V": 86.9, "PBE0-D3(BJ)": 75.9, "r²SCAN-D4": 63.7, "LC-ωPBE-D3(BJ)": 105.5, "ωB97M-V in C-PCM": 97.4}, "range_over_the_methods_kJ_per_mol": 41.8, "that_range_as_percent_of_ωB97M-V's_barrier": 48, "by_ωB97M-V_it_runs": "from the separate reactants to saddle 3", "its_parts_by_ωB97M-V_kJ_per_mol": {"energy_in_a_vacuum": -39.0, "the_continuum": 63.7, "zero_point_energy": 3.9, "thermal_enthalpy": -2.4, "minus_T_times_entropy": 60.7}, "the_same_rise_by_the_structures'_B3LYP-D4_kJ_per_mol": 78.0}, "rates": [{"celsius": 25, "barrier_by_ωB97M-V_kJ_per_mol": 86.9, "log10_of_the_rate_per_second_with_1_mol_per_L_of_etchant": {"ωB97M-V": -2.4, "PBE0-D3(BJ)": -0.5, "r²SCAN-D4": 1.6, "LC-ωPBE-D3(BJ)": -5.7, "ωB97M-V in C-PCM": -4.3}, "log10_of_the_dilute_rate_constant_from_the_separate_reactants_by_ωB97M-V_L_per_mol_s": -2.4}, {"celsius": 80, "barrier_by_ωB97M-V_kJ_per_mol": 98.2, "log10_of_the_rate_per_second_with_1_mol_per_L_of_etchant": {"ωB97M-V": -1.7, "PBE0-D3(BJ)": -0.2, "r²SCAN-D4": 1.7, "LC-ωPBE-D3(BJ)": -4.4, "ωB97M-V in C-PCM": -3.3}}], "net_reaction": {"about": "That bond's reaction with the neutral reagent, between separate molecules in the continuum with no explicit water, each at 1 mol/L but for water, which is pure. The path's own products may differ from these, as by taking up water. Against eight measured equilibria, ωB97M-V's net reactions are 28 kJ/mol (109%) too favourable for the four in which HF replaces a borate's OH, and 6 (47%) off on average for the rest.", "smiles": "OO + O[SiH2][Ge]([GeH3])([GeH3])[GeH3] >> O + O[SiH2][O][Ge]([GeH3])([GeH3])[GeH3]", "free_energy_at_25_C_kJ_per_mol": {"ωB97M-V": -440.3, "PBE0-D3(BJ)": -417.8, "r²SCAN-D4": -431.0, "LC-ωPBE-D3(BJ)": -431.6, "ωB97M-V in C-PCM": -436.7}, "energy_without_thermal_terms_by_ωB97M-V_kJ_per_mol": -455.7}, "other_saddles_or_held_points": {"about": "These are the structures' own B3LYP-D4 energies, with no thermal terms, above the reactants' complex. None is on the paths above.", "list": [{"between": ["the reactants' complex", "the products' complex"], "is_a_saddle": true, "energy_kJ_per_mol": 69.6, "changing_bonds_ang": ["Si–Ge 2.56", "Si–O 1.77", "Ge–O 2.72", "O–O 1.57", "O–H 1.53", "O–H 1.03"]}]}, "starts_in_the_search": 7913, "series": ["SiH₂(OH) bound to a larger piece of Si or SiGe, in which what changes is the group that leaves", "SiH₂(OH)–Ge(GeH₃)₃ with each etchant"], "structures_ang": {"the separate cluster": ["O -2.605 1.214 1.399", "Si -1.359 1.763 0.431", "Ge 0.138 -0.005 -0.145", "Ge 2.057 0.851 -1.386", "Ge 0.917 -1.064 1.913", "Ge -1.020 -1.677 -1.494", "H -2.370 0.685 2.178", "H -2.038 2.332 -0.759", "H -0.616 2.856 1.118", "H 1.610 1.502 -2.712", "H 2.820 1.908 -0.560", "H 3.032 -0.299 -1.718", "H 1.787 -2.298 1.595", "H -0.278 -1.527 2.774", "H 1.761 -0.081 2.753", "H -0.072 -2.844 -1.841", "H -1.530 -1.062 -2.815", "H -2.233 -2.254 -0.732"], "the reactants' complex": ["O 0.079 -1.515 1.850", "Si -0.491 0.042 1.961", "Ge -1.123 1.051 -0.113", "Ge -2.365 3.075 0.478", "Ge -2.630 -0.341 -1.441", "Ge 0.751 1.754 -1.504", "O 2.641 -2.140 1.378", "O 2.822 -1.474 0.114", "O -0.954 -3.277 0.184", "O 0.799 -2.255 -1.621", "O 3.451 0.967 1.033", "H -0.405 -2.176 1.270", "H -1.680 0.078 2.858", "H 0.598 0.822 2.602", "H -2.795 3.829 -0.799", "H -1.510 4.035 1.334", "H -3.639 2.730 1.280", "H -3.665 0.546 -2.168", "H -1.858 -1.142 -2.510", "H -3.400 -1.344 -0.553", "H 0.236 2.580 -2.703", "H 1.559 0.562 -2.053", "H 1.717 2.656 -0.699", "H 1.693 -1.924 1.599", "H 3.054 -0.541 0.386", "H -1.868 -3.089 -0.082", "H -0.389 -2.954 -0.565", "H 1.502 -1.905 -1.026", "H 0.395 -1.465 -2.013", "H 3.069 1.690 0.508", "H 4.408 1.127 1.013"], "saddle 1": ["O -0.827 -2.470 0.598", "Si -0.243 -1.036 1.485", "Ge 1.043 -0.179 -0.408", "Ge 0.326 -1.031 -2.586", "Ge 3.299 -1.082 -0.104", "Ge 1.371 2.218 -0.755", "O -0.136 0.725 3.639", "O 0.231 0.656 2.223", "O -2.378 1.197 -0.858", "O -2.836 -1.370 -0.824", "O -1.600 2.169 1.218", "H -0.168 -2.953 0.076", "H -1.647 -0.751 1.887", "H 0.600 -1.742 2.490", "H -0.050 -2.530 -2.542", "H -0.901 -0.261 -3.128", "H 1.453 -0.874 -3.636", "H 3.280 -2.626 0.000", "H 4.244 -0.715 -1.273", "H 3.951 -0.551 1.195", "H 0.110 2.883 -1.354", "H 2.526 2.468 -1.755", "H 1.720 2.973 0.547", "H 0.698 0.480 4.075", "H -0.828 1.623 1.616", "H -1.677 1.308 -1.526", "H -2.559 0.196 -0.804", "H -2.118 -1.860 -0.335", "H -3.658 -1.584 -0.356", "H -1.248 3.054 1.025", "H -1.978 1.666 0.171"], "intermediate 1": ["O -0.918 -2.404 0.583", "Si -0.244 -1.017 1.503", "Ge 1.051 -0.179 -0.396", "Ge 0.350 -1.059 -2.569", "Ge 3.322 -1.037 -0.079", "Ge 1.338 2.219 -0.773", "O -0.002 0.662 3.683", "O 0.335 0.602 2.258", "O -2.390 1.165 -0.920", "O -2.862 -1.286 -0.814", "O -1.586 2.184 1.246", "H -0.289 -2.916 0.052", "H -1.631 -0.685 1.928", "H 0.567 -1.816 2.467", "H -0.014 -2.560 -2.513", "H -0.883 -0.305 -3.122", "H 1.476 -0.902 -3.621", "H 3.337 -2.582 0.017", "H 4.270 -0.645 -1.237", "H 3.952 -0.500 1.229", "H 0.081 2.845 -1.422", "H 2.516 2.478 -1.745", "H 1.633 3.006 0.524", "H 0.793 0.282 4.097", "H -0.821 1.669 1.636", "H -1.672 1.267 -1.572", "H -2.591 0.122 -0.836", "H -2.142 -1.782 -0.312", "H -3.690 -1.470 -0.343", "H -1.240 3.072 1.066", "H -2.044 1.572 -0.015"], "saddle 2": ["O -0.192 2.569 -0.527", "Si 1.041 1.513 0.274", "Ge 0.324 -0.492 -0.927", "Ge 0.277 -2.663 0.195", "Ge 1.894 -0.774 -2.784", "Ge -1.873 -0.308 -1.990", "O 3.038 0.955 2.081", "O 2.094 0.272 1.190", "O 0.197 -0.457 3.000", "O -2.375 2.045 0.727", "O -2.109 -0.081 1.863", "H -0.268 2.488 -1.490", "H 2.231 2.183 -0.321", "H 0.556 2.044 1.577", "H 1.526 -2.921 1.066", "H -0.965 -2.797 1.107", "H 0.194 -3.809 -0.843", "H 1.925 0.477 -3.695", "H 3.338 -0.998 -2.276", "H 1.531 -1.981 -3.682", "H -2.028 -1.344 -3.130", "H -3.021 -0.573 -0.987", "H -2.117 1.089 -2.608", "H 3.824 1.046 1.514", "H -3.112 1.951 0.102", "H 0.279 -1.396 3.229", "H 0.939 -0.276 2.362", "H -2.191 -0.786 1.197", "H -1.546 2.283 0.167", "H -1.194 -0.210 2.300", "H -2.215 0.947 1.307"], "intermediate 2": ["O 0.322 -2.520 1.014", "Si 0.276 -0.278 1.674", "Ge 1.168 0.247 -0.488", "Ge -0.251 -0.356 -2.377", "Ge 3.289 -0.936 -0.762", "Ge 1.648 2.636 -0.674", "O -0.441 1.505 3.477", "O 0.103 1.413 2.124", "O -3.419 -0.347 0.206", "O -2.080 -2.713 -0.207", "O -2.067 2.063 0.455", "H 1.035 -2.821 0.428", "H -1.110 -0.736 1.882", "H 1.243 -0.771 2.679", "H -0.354 -1.886 -2.552", "H -1.675 0.218 -2.243", "H 0.377 0.221 -3.666", "H 3.090 -2.463 -0.625", "H 3.892 -0.657 -2.156", "H 4.316 -0.495 0.303", "H 0.356 3.480 -0.695", "H 2.414 2.920 -1.986", "H 2.523 3.131 0.498", "H 0.323 1.846 3.976", "H -1.301 1.964 1.063", "H -2.534 -1.841 -0.090", "H -2.913 0.500 0.267", "H -0.526 -2.658 0.510", "H -1.958 -2.802 -1.164", "H -1.666 2.331 -0.387", "H -4.081 -0.193 -0.485"], "saddle 3": ["O 2.063 0.763 -2.104", "Si 0.607 1.071 -0.952", "Ge -1.362 0.774 0.596", "Ge -1.853 3.056 1.355", "Ge -0.718 -0.482 2.594", "Ge -3.448 -0.181 -0.225", "O 0.344 -0.855 -3.020", "O -0.243 -0.251 -1.635", "O 3.934 -0.548 -0.966", "O 2.511 -1.964 0.834", "O 0.133 -2.690 -0.340", "H 1.736 0.167 -2.829", "H 0.273 2.392 -1.527", "H 1.566 1.140 0.183", "H -2.466 3.904 0.216", "H -0.569 3.780 1.825", "H -2.850 3.071 2.538", "H 0.791 -0.314 2.898", "H -1.488 -0.016 3.853", "H -0.984 -1.998 2.436", "H -3.270 -1.684 -0.542", "H -3.904 0.514 -1.530", "H -4.609 -0.059 0.790", "H -0.355 -0.541 -3.622", "H 3.453 -1.072 -0.267", "H 4.565 0.012 -0.488", "H 2.858 0.276 -1.658", "H 2.245 -1.390 1.570", "H 1.656 -2.245 0.420", "H -0.112 -1.849 -0.785", "H -0.505 -2.779 0.385"], "the products' complex": ["O 1.891 0.956 -1.733", "Si 1.377 1.704 -0.357", "Ge -1.167 0.605 1.253", "Ge -1.380 2.553 2.718", "Ge -1.332 -1.507 2.470", "Ge -2.654 0.730 -0.690", "O 1.645 -1.939 0.424", "O 0.585 0.655 0.625", "O 3.617 -1.201 -1.416", "O 0.084 -0.402 -3.114", "O -0.381 -2.423 -1.358", "H 1.211 0.481 -2.298", "H 0.475 2.834 -0.682", "H 2.610 2.176 0.309", "H -0.405 2.442 3.909", "H -2.821 2.638 3.258", "H -1.061 3.845 1.938", "H -2.604 -1.458 3.341", "H -1.437 -2.702 1.505", "H -0.105 -1.696 3.383", "H -2.873 -0.661 -1.316", "H -2.070 1.675 -1.756", "H -4.018 1.281 -0.226", "H 1.316 -1.032 0.609", "H 2.419 -1.789 -0.165", "H 4.468 -0.915 -1.052", "H 3.114 -0.370 -1.579", "H -0.110 -1.171 -2.514", "H 0.451 -0.792 -3.922", "H 0.347 -2.315 -0.693", "H -1.190 -2.200 -0.872"]}, "run_times": ["search by a learned potential (OrbMol-v2) plus a model of solvation (31 atoms): 1,089 s on 32 vCPUs (AMD EPYC).", "convergence of saddles, with the descents to their ends, by B3LYP-D4 in C-PCM water, in PySCF, 5 runs (31 atoms): 1,003 to 2,813 s each on 16 vCPUs (AMD EPYC, Intel Xeon).", "relaxation of the lowest candidates by B3LYP-D4 in C-PCM water, in PySCF, 6 runs (31 atoms): 143 to 984 s each on 16 vCPUs (AMD EPYC).", "vibrations by B3LYP-D4 in C-PCM water, in PySCF, 7 runs (31 atoms): 1,000 to 1,773 s each on 32 vCPUs (AMD EPYC, Intel Xeon).", "def2-TZVPD single points in PySCF, in four functionals in SMD water, and in ωB97M-V also in C-PCM and a vacuum, 9 runs (31 atoms): 1,110 to 1,293 s each on 8 vCPUs (AMD EPYC, Intel Xeon).", "search by a learned potential (OrbMol-v2) plus a model of solvation, 3 runs (13 to 19 atoms): 121 to 185 s each on 16 vCPUs (AMD EPYC).", "relaxation of the lowest candidates by B3LYP-D4 in C-PCM water, in PySCF, 2 runs (18 to 19 atoms): 351 to 490 s each on 8 vCPUs (AMD EPYC, Intel Xeon).", "vibrations by B3LYP-D4 in C-PCM water, in PySCF, 2 runs (18 to 19 atoms): 537 to 645 s each on 16 vCPUs (AMD EPYC, Intel Xeon).", "relaxation of the lowest candidates by B3LYP-D4 in C-PCM water, in PySCF, 3 runs (3 to 13 atoms): 17 to 130 s each on 4 vCPUs (AMD EPYC).", "vibrations by B3LYP-D4 in C-PCM water, in PySCF, 3 runs (3 to 13 atoms): 7 to 184 s each on 4 vCPUs (AMD EPYC, Intel Xeon).", "search by a learned potential (OrbMol-v2) plus a model of solvation, 2 runs (3 to 4 atoms): 10 to 60 s each on 4 vCPUs (AMD EPYC).", "def2-TZVPD single points in PySCF, in four functionals in SMD water, and in ωB97M-V also in C-PCM and a vacuum, 5 runs (3 to 19 atoms): 18 to 554 s each on 4 vCPUs (AMD EPYC, Intel Xeon)."]}